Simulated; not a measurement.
{"formula": "FrSrAsO4", "space_group": "P2_1/m", "property": "refractive index and optical absorption", "method": {"name": "r²SCAN by independent particles, moved to HSE06's gap, without excitons, local fields, phonons or spin–orbit coupling", "program": "dft", "known_error": "In our tests on 54 crystals with direct gaps over 1.2 eV, it missed the refractive index measured below the gap by 3% on average, while Abbe numbers were about a quarter too high, and absorption near the edge was often only half the measured."}, "notes": ["The remaining notes are on the crystal's structure and ground state.", "Nearly all the compounds of Fr from which the hull is built are copies of like elements' compounds, so a missing competing phase is likelier than usual.", "The gap in r²SCAN is typically 20 to 30% too narrow, by our tests."], "structure": {"cell": {"a": 6.103, "b": 6.054, "c": 8.145, "beta": 107.27}, "sites": [["Fr", "2e", 0.2043, 0.25, 0.4319], ["Sr", "2e", 0.277, 0.25, 0.9539], ["As", "2e", 0.7342, 0.25, 0.8421], ["O", "2e", 0.8977, 0.25, 0.7069], ["O", "2e", 0.912, 0.25, 0.0465], ["O", "4f", 0.4446, 0.5283, 0.1848]], "relaxed_in": "r²SCAN", "starting_structure": "a guess, made by putting other elements into another crystal's structure, with its cell estimated from like compounds, by learned potentials and a fit to DFT's volumes"}, "values": {"refractive_index_at_long_wavelengths": 1.67, "electronic_permittivity": 2.78, "refractive_index_at_589_nm": 1.69, "refractive_index_at_589_nm_by_polarisation": {"along b": 1.67, "at 39° from c": 1.68, "at 22° from a": 1.7}, "birefringence_at_long_wavelengths": 0.026, "birefringence_at_589_nm": 0.026, "abbe_number": 53, "onset_of_direct_absorption_at_1_per_μm_eV": 5.9, "onset_above_band_gap_eV": 0.45, "onset_of_direct_absorption_at_10_per_μm_eV": 6.67, "direct_absorption_at_589_nm_per_μm": 0, "efficiency_of_an_ideal_solar_cell_0.5_μm_thick_by_direct_absorption_percent": 0.0}, "ground_state": {"method": "r²SCAN", "program": "dft", "energy_above_hull_meV_per_atom": 16, "magnetic_order": "none"}, "notes_on_the_results": {"notes": ["Every transition is moved up by 1.01 eV, which makes the least direct gap 5.46 eV, as in HSE06. That is also its band gap, to within 0.02 eV.", "The transition across r²SCAN's least direct gap, at Γ, is weak: its Kane energy 2|p|²/m is 0.36 eV, as a mean over polarisations. The first transition at that point whose mean Kane energy is 1 eV or more lies 0.66 eV higher.", "Direct absorption that is under 1 per μm, but can still matter in a thick piece, begins at the least direct gap of 5.46 eV.", "Some polarisation reaches 1 per μm at 5.62 eV, and at 6.15 eV all of them do, a spread of 0.54 eV. The first polarisation lies along b and the last nearly perpendicular to the bc plane, 90° apart.", "Up to 12 eV, the mean ε₂, smoothed by 0.1 eV, has peaks of 2.7 at 8.5 eV, 2.3 at 9.6 eV and 2.9 at 11.2 eV.", "The onsets share the error of HSE06's gap. In our tests on crystals other than halides to which it gave 4 to 6 eV, HSE06 missed 14 measured band gaps by 0.4 eV on average, nearly always too narrow, and 28 edges of absorption by as much, either way."]}, "run_times": {"this_property": ["HSE06 single point with band energies (14 atoms, 3×3×3 k-mesh, bands at 8 k-points): 27 s on 16 vCPUs (Intel Xeon).", "r²SCAN single point with independent-particle optics, 2 runs (14 atoms, 60 k-points): 42 s (1 k-point for the optics, 40 empty bands) and 8.2 min (66 empty bands, k·p interpolation between the k-points) on 4 vCPUs (Intel Xeon).", "Together these used 43 vCPU-minutes."]}}